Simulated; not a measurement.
{"material": "amorphous Hf₈₂Sc₁₃Mg₅ oxide", "family": "amorphous high-κ oxides", "design": {"base": "Hf", "second": "Sc", "second_percent": 13, "third": "Mg", "third_percent": 5, "fourth": null, "fourth_percent": 0, "nitrogen": 0}, "nominal_atomic_percent": {"Hf": 28.42, "Mg": 1.73, "O": 65.34, "Sc": 4.51}, "method": "One cell of this glass, which learned potentials quenched from the melt and DFT then relaxed. One cell's values scatter about the glass's. Springs kept the hot anions from pairing. So fast a quench leaves more disorder than a real glass has, and the composition may really crystallise or unmix. VASP then calculated the cells in r²SCAN+rVV10 at one k-point, without spin. A cell counts as relaxed if no force is over 0.15 eV/Å. A learned potential proposes how the ions follow a strain or a field, and directions in which it slides are pinned. That can leave one cell's modulus a fifth too high. The moduli are Voigt's averages, an upper bound. Neighbours are counted within 1.32 times the cation's usual distance to its three nearest anions, and their means are over the cations. The mean bond length averages each kind of bond's median. The formation energy is from the elements' crystals and molecules, whose runs had their own cutoff and k-meshes, with no correction. The electrons' responses are plain r²SCAN's. The spectrum is of independent electrons on a finer mesh, with the empty bands raised by HSE06's shift. Tauc's line is fitted where α is 30,000 to 200,000 per cm, and no gap is given where it ends well below the cells' lowest transitions. The index is at 633 nm, from ε∞ in a finite field, with that spectrum's dispersion.", "check_against_measurements": {"summary": "Against measurements on dense films and bulk glasses of oxides and oxynitrides, this method's mean error, and its root-mean-square error in a change, were: density 1% low and 5% (45 cases); Young's modulus 18% low and 21% (29 cases); index 1% high and 3% (34 cases); dielectric constant κ 3% low and 37% (76 cases); Tauc gap 13% low and 23% (31 cases, and 1 with no value). Over amorphous materials of all sorts, they were 1% high and 2% for 50 bond lengths, and 1% high and 13% for 53 coordination numbers. No formation energy or thermal conductivity was compared.", "properties": {"density": {"bar": "met", "least_change_taken_as_resolved": "12%"}, "Young's modulus": {"bar": "missed, with an error in a change of 21% (23% among films), against a bar of 11% and 64% for predicting no change", "least_change_taken_as_resolved": "26%"}, "refractive index": {"bar": "missed, with an error in a change of 4.1% among films, against a bar of 3.5% and 19% for predicting no change", "least_change_taken_as_resolved": "7%"}, "dielectric constant κ": {"bar": "missed, with an error in a change of 37% (45% among films), against a bar of 15% and 90% for predicting no change", "least_change_taken_as_resolved": "57%"}, "Tauc gap": {"bar": "missed, with an error in a change of 23%, against a bar of 9% and 39% for predicting no change", "least_change_taken_as_resolved": "26%"}, "mean bond length": {"bar": "missed, with an error in a change of 2.7% among films, against a bar of 2% and 22% for predicting no change", "least_change_taken_as_resolved": "4%"}, "mean coordination number": {"bar": "missed, with an error in a change of 13% (15% among films), against a bar of 10% and 69% for predicting no change", "least_change_taken_as_resolved": "17%"}}}, "atoms_in_the_cell": {"Hf": 28, "Mg": 2, "O": 64, "Sc": 4}, "density_g_per_cm3": 9.057, "mean_coordination": 6.559, "mean_bond_length_angstrom": 2.119, "formation_energy_ev_per_atom": -3.718, "static_dielectric_constant": 24.148, "refractive_index": 2.122, "tauc_gap_ev": 5.439, "electronic_dielectric_constant": 4.372, "hse06_gap_between_levels_at_gamma_ev": 5.389, "failures": ["It gave no elastic constants. They came out unstable, which this method's noise can cause."], "structure_from_the_learned_potential": {"cubic_cell_side_angstrom": 10.507, "positions_angstrom": {"Hf": [[7.811, 0.236, 3.055], [5.729, 5.255, 1.528], [10.044, 5.02, 7.267], [5.239, 2.897, 3.786], [7.707, 2.099, 9.989], [9.745, 5.156, 0.034], [5.773, 10.506, 8.196], [0.492, 6.369, 3.494], [10.328, 9.19, 1.482], [1.95, 0.593, 6.623], [2.234, 4.356, 5.452], [7.865, 7.567, 3.51], [2.801, 5.115, 8.604], [2.568, 0.843, 2.979], [7.932, 7.938, 0.062], [8.063, 1.805, 6.615], [4.584, 7.792, 9.579], [2.167, 4.162, 1.603], [0.738, 2.557, 9.004], [6.565, 5.008, 8.694], [4.492, 2.476, 9.925], [8.052, 4.396, 4.488], [5.133, 10.081, 4.976], [2.666, 10.2, 10.337], [9.94, 10.079, 8.653], [3.287, 7.856, 3.081], [9.814, 2.308, 1.614], [7.565, 7.672, 6.933]], "Mg": [[2.691, 7.961, 6.418], [5.222, 2.846, 6.843]], "O": [[4.053, 9.673, 8.947], [0.381, 5.223, 1.795], [6.668, 4.145, 2.975], [4.612, 4.225, 8.279], [6.827, 6.264, 4.843], [9.923, 8.234, 3.284], [1.525, 7.557, 2.033], [9.837, 1.409, 10.033], [0.611, 3.389, 0.373], [8.806, 8.083, 5.468], [1.643, 7.813, 4.626], [2.896, 7.212, 8.653], [1.738, 0.763, 8.74], [6.085, 0.981, 6.358], [6.405, 8.706, 9.472], [2.638, 3.264, 9.689], [1.657, 2.437, 5.621], [6.715, 9.187, 4.054], [9.86, 0.451, 2.582], [1.457, 3.974, 7.524], [8.034, 9.014, 1.944], [4.338, 1.604, 8.115], [1.292, 2.443, 2.703], [2.193, 5.066, 3.531], [3.459, 1.264, 0.849], [9.223, 3.061, 3.4], [4.195, 3.636, 2.071], [3.879, 9.737, 3.228], [9.051, 9.643, 10.439], [0.825, 9.381, 6.948], [6.118, 1.119, 3.587], [1.224, 0.225, 4.576], [3.027, 5.869, 6.57], [7.155, 6.711, 1.717], [0.459, 5.461, 5.475], [8.579, 3.666, 0.682], [3.472, 8.392, 0.614], [6.7, 3.183, 5.409], [5.78, 6.528, 7.532], [9.875, 7.248, 0.562], [8.848, 8.377, 8.266], [3.835, 1.507, 4.399], [5.993, 1.042, 9.997], [9.285, 3.41, 5.958], [9.057, 5.875, 3.593], [7.929, 0.585, 8.3], [7.053, 3.064, 8.077], [4.26, 7.796, 4.965], [3.472, 9.94, 6.268], [0.538, 5.887, 9.003], [4.314, 4.06, 5.269], [7.859, 1.42, 1.404], [9.564, 3.762, 8.77], [0.936, 9.114, 9.949], [1.596, 10.191, 1.637], [8.755, 0.703, 4.978], [10.22, 1.294, 7.3], [8.166, 5.641, 7.132], [6.113, 3.657, 10.438], [8.023, 5.993, 9.749], [6.109, 9.057, 6.717], [5.427, 6.077, 10.168], [4.507, 6.421, 2.531], [2.699, 5.544, 0.206]], "Sc": [[1.54, 7.207, 10.448], [10.423, 1.941, 4.609], [0.04, 9.09, 5.069], [4.987, 6.109, 5.665]]}}, "structure_relaxed_by_dft": {"cubic_cell_side_angstrom": 10.465, "positions_angstrom": {"Hf": [[7.775, 0.212, 3.053], [5.737, 5.195, 1.522], [10.024, 4.981, 7.249], [5.255, 2.896, 3.773], [7.672, 2.041, 9.953], [9.666, 5.133, 0.032], [5.702, 10.405, 8.139], [0.484, 6.36, 3.474], [10.278, 9.176, 1.476], [2.022, 0.63, 6.633], [2.234, 4.357, 5.418], [7.831, 7.516, 3.439], [2.781, 5.109, 8.577], [2.551, 0.871, 3.024], [7.915, 7.912, 10.464], [8.023, 1.755, 6.6], [4.542, 7.748, 9.653], [2.171, 4.143, 1.577], [0.718, 2.547, 8.994], [6.522, 4.948, 8.633], [4.459, 2.467, 9.846], [8.029, 4.451, 4.618], [5.116, 10.021, 4.934], [2.652, 10.178, 10.344], [9.934, 10.027, 8.609], [3.279, 7.845, 3.013], [9.743, 2.332, 1.653], [7.541, 7.601, 6.881]], "Mg": [[2.666, 7.97, 6.388], [5.171, 2.796, 6.788]], "O": [[4.004, 9.598, 8.948], [0.419, 5.262, 1.736], [6.663, 4.194, 3.037], [4.57, 4.162, 8.254], [6.783, 6.286, 4.808], [9.861, 8.215, 3.26], [1.484, 7.576, 2.015], [9.789, 1.408, 10.011], [0.568, 3.392, 0.39], [8.786, 8.041, 5.434], [1.625, 7.799, 4.598], [2.886, 7.197, 8.667], [1.719, 0.765, 8.741], [6.049, 0.947, 6.334], [6.355, 8.655, 9.391], [2.601, 3.289, 9.706], [1.673, 2.448, 5.595], [6.702, 9.129, 4.023], [9.813, 0.468, 2.592], [1.453, 3.937, 7.499], [7.992, 8.978, 1.893], [4.215, 1.566, 8.027], [1.281, 2.472, 2.706], [2.204, 5.087, 3.504], [3.438, 1.301, 0.843], [9.172, 3.073, 3.44], [4.202, 3.635, 2.079], [3.859, 9.732, 3.213], [9.008, 9.619, 10.375], [0.873, 9.347, 6.936], [6.083, 1.099, 3.562], [1.243, 0.242, 4.584], [2.995, 5.871, 6.56], [7.198, 6.635, 1.629], [0.44, 5.427, 5.444], [8.5, 3.665, 0.688], [3.49, 8.413, 0.733], [6.682, 3.135, 5.4], [5.776, 6.436, 7.451], [9.819, 7.222, 0.527], [8.838, 8.316, 8.217], [3.839, 1.513, 4.451], [5.927, 1.023, 9.906], [9.283, 3.346, 5.975], [9.021, 5.834, 3.556], [7.895, 0.542, 8.271], [7.004, 3.009, 8.043], [4.233, 7.796, 4.91], [3.502, 9.883, 6.272], [0.568, 5.83, 8.983], [4.3, 4.064, 5.237], [7.804, 1.414, 1.41], [9.497, 3.741, 8.747], [0.937, 9.078, 9.946], [1.58, 10.195, 1.665], [8.727, 0.66, 4.972], [10.195, 1.277, 7.278], [8.146, 5.529, 6.885], [6.079, 3.621, 10.394], [8.025, 5.985, 9.548], [6.095, 8.976, 6.665], [5.45, 6.033, 10.11], [4.544, 6.425, 2.496], [2.76, 5.568, 0.228]], "Sc": [[1.486, 7.152, 10.428], [10.371, 1.943, 4.631], [0.039, 9.069, 5.063], [4.939, 6.105, 5.603]]}}, "run_times": ["melt and quench on the learned potential PET-MAD-S 1.6 (with VASP's single points, to correct its pressure), 6 runs (98 to 101 atoms): 6,081 to 11,548 s each on 4 vCPUs (AMD EPYC, Intel Xeon).", "r²SCAN+rVV10 relaxation in VASP, 6 runs (98 to 101 atoms): 305 to 1,332 s each on 16 vCPUs (AMD EPYC, Intel Xeon).", "r²SCAN response to a field in VASP, 4 runs (98 to 101 atoms): 1,447 to 3,135 s each on 16 vCPUs (AMD EPYC).", "r²SCAN+rVV10 force constants in VASP, 4 runs (98 to 101 atoms): 906 to 1,687 s each on 16 vCPUs (AMD EPYC, Intel Xeon).", "r²SCAN+rVV10 elastic constants in VASP, 5 runs (98 to 101 atoms): 1,322 to 1,988 s each on 16 vCPUs (AMD EPYC, Intel Xeon).", "HSE06 levels in VASP, 4 runs (98 to 101 atoms): 251 to 564 s each on 16 vCPUs (AMD EPYC, Intel Xeon).", "r²SCAN optical spectrum in VASP, 4 runs (98 to 101 atoms): 690 to 1,319 s each on 16 vCPUs (AMD EPYC, Intel Xeon).", "r²SCAN+rVV10 elastic constants in VASP, with no result: 1,731 s on 16 vCPUs (AMD EPYC)."]}